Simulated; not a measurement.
{"formula": "Li3PdF6", "space_group": "R-3", "property": "magnetic ground state among collinear orders", "method": {"name": "r²SCAN", "program": "dft", "known_error": "On insulators without a U in our tests, it told rightly whether a magnet has a net moment or is an antiferromagnet in 124 of 135, missed measured ordered moments by 0.4 μB on average, and gave an order to 9 of 22 that really have none. Its competing phases and elements may have used any of our builds. Put on one zero, their energies agreed within 0.13 meV per atom in nine of ten, but about one magnetic run in fifty ended in another state."}, "notes": ["The moments are spins alone, and a site's is that within a sphere whose radius is about 0.4 of its atom's shortest bond.", "A label such as Pd1 counts that element's sites, in the structure's order."], "caution": "Some of these results are doubtful; see the notes after them.", "values": {"magnetic_order": "ferromagnetic", "kind_of_order_is_decided_in_this_method": false, "net_moment_μB_per_formula_unit": 1.0, "magnetisation_T": 0.1, "site_moments_μB": {"Pd1": 1.39, "F1": 0.07}, "list_of_orders": [{"order": "parallel spins", "energy_meV_per_magnetic_atom": 0}, {"order": "spins opposed in 1/3 of the Pd1–Pd1 pairs at 6.06 Å", "energy_meV_per_magnetic_atom": 0.0}, {"order": "spins opposed in 2/3 of the Pd1–Pd1 pairs at 6.06 Å", "energy_meV_per_magnetic_atom": 0.1}, {"order": "spins opposed in all of the Pd1–Pd1 pairs at 6.06 Å", "energy_meV_per_magnetic_atom": 0.1}]}, "structure": {"cell": {"a": 8.536, "c": 10.57}, "sites": [["Li", "18f", 0.0154, 0.2349, 0.21], ["Pd", "3a", 0, 0, 0], ["Pd", "3b", 0, 0, 0.5], ["F", "18f", 0.0099, 0.1922, 0.8634], ["F", "18f", 0.0262, 0.1938, 0.3942]], "relaxed_in": "r²SCAN", "starting_structure": "a calculated one from the Alexandria database"}, "ground_state": {"method": "r²SCAN", "program": "dft", "energy_above_hull_meV_per_atom": 55}, "notes_on_the_results": {"notes": ["By their coarse meshes of k-points, the list's energies can be several meV off.", "The lowest orders that were compared lie within 1 meV per magnetic atom of each other, so in this method the crystal would order only below about 10 K, if at all, unless other pairs of spins couple more strongly.", "The magnetic order is undecided, since the lowest states are too close to rank with confidence. One of them has opposed spins and no net moment, and the values are for another.", "This is the lowest state found from five collinear starts. The list's distances and energies, per magnetic atom, are from rougher runs with fewer k-points, on the structure relaxed from parallel spins. With the full k-points, and relaxed only where that promised a gain, the best other state lies within 0.1 meV per magnetic atom of it. The list leaves out the state without moments, which lies at +1135. The atoms that count as magnetic here are half of the Pd.", "Without a U, the gap in r²SCAN of a compound with moments on an open d shell can be several times too narrow."]}}